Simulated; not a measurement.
{"formula": "SrNiRhGe2", "space_group": "I-4m2", "property": "Bader charges", "method": {"name": "r²SCAN, with Bader's analysis of the density", "program": "our DFT code", "known_error": "In our tests on over 100 crystals, our DFT code's and VASP's mean charges of an element differed by 0.01 e in the median, and by about 0.3 e at most, in perchlorates, where our DFT code's match a calculation with all the electrons."}, "notes": ["A Bader charge is not an oxidation state: in a salt it's usually smaller, and in an alloy it also counts how the atoms share the space.", "Our own script averages the atoms' charges, and gives any maximum of the density on a bond between two like atoms of a non-metal or metalloid to those atoms.", "Electrons between the atoms, as in an electride, count as an atom's unless the density has a maximum there."], "caution": "The crystal's structure or ground state is in some doubt; see the notes after the results.", "structure": {"cell": {"a": 4.142, "c": 10.789}, "sites": [["Sr", "2a", 0, 0, 0], ["Ni", "2c", 0, 0.5, 0.25], ["Rh", "2d", 0, 0.5, 0.75], ["Ge", "4e", 0, 0, 0.3657]], "relaxed_in": "r²SCAN", "starting_structure": "a calculated one from the Open Quantum Materials Database"}, "values": {"mean_charges_e": {"Sr": 1.39, "Ni": -0.16, "Rh": -0.69, "Ge": -0.27}, "mean_basin_volumes_Å3": {"Sr": 17.8, "Ni": 14.8, "Rh": 20.1, "Ge": 19.9}}, "ground_state": {"method": "r²SCAN", "program": "our DFT code", "energy_above_hull_meV_per_atom": 47, "magnetic_order": "antiferromagnetic", "kind_of_order_is_decided_in_this_method": false}, "notes_on_the_results": {"notes": ["The remaining notes are on the crystal's structure and ground state.", "The magnetic order is undecided, since the lowest states are too close to rank with confidence. DFT often gives a metal weak moments that the real one lacks, so this one's may not be real."]}, "run_times": {"this_property": ["Our DFT code, r²SCAN single point with Bader charges (10 atoms, 486 k-points, spin-polarised): 26 s on 16 vCPUs (AMD EPYC)."]}}